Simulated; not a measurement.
{"formula": "CaBi2SnO6", "space_group": "R3", "property": "infrared spectrum", "method": {"name": "r²SCAN, from the harmonic vibrations at Γ and the Born charges", "program": "dft", "known_error": "In our tests of r²SCAN on 200 measured infrared and Raman lines of 41 crystals, half of the frequencies were within 1.6% and nine in ten within 7%, soft ones worst, but no intensity was compared with a measurement."}, "notes": ["By symmetry, the optical modes are 9A + 9E, seen in both Raman and infrared spectra.", "Only a few kinds of bond are examined in naming a mode's motion, so it may also stretch others.", "The lines are at their harmonic, transverse frequencies. Stability away from Γ wasn't calculated. Intensities are areas, averaged over directions and for a mole of the formula as it's written. A relative one has the largest as 100. Brackets give the direction of the field that is absorbed. Only the main shares of the kinetic energy are given.", "r²SCAN can greatly overstate the polar distortion of a salt of Pb or Bi, and the frequencies and the static permittivity may then be well off.", "The values leave out spin–orbit coupling.", "The remaining notes are on the crystal's structure and ground state.", "With spin–orbit coupling a gap in r²SCAN is usually too narrow, so it needn't be nearer the real one than the gap without."], "caution": "Some of these results are doubtful; see the notes after them.", "structure": {"cell": {"a": 5.89, "c": 14.804}, "sites": [["Ca", "3a", 0, 0, 0], ["Bi", "3a", 0, 0, 0.2175], ["Bi", "3a", 0, 0, 0.717], ["Sn", "3a", 0, 0, 0.5082], ["O", "9b", 0.0111, 0.4187, 0.7793], ["O", "9b", 0.033, 0.7551, 0.6069]], "relaxed_in": "r²SCAN", "starting_structure": "a calculated one from the Alexandria database"}, "values": {"infrared_active_lines": 18, "strongest_line_cm-1": 287, "its_intensity_km_per_mol": 1725, "total_intensity_km_per_mol": 9335, "highest_polar_longitudinal_frequency_cm-1": 622, "lines": [{"frequency_cm-1": 73, "symmetry": "E (⊥ c)", "relative_intensity": 29, "raman_active": true, "kinetic_energy": "Bi 81%"}, {"frequency_cm-1": 107, "symmetry": "A (∥ c)", "relative_intensity": 0, "raman_active": true, "kinetic_energy": "Bi 84%"}, {"frequency_cm-1": 133, "symmetry": "E (⊥ c)", "relative_intensity": 58, "raman_active": true, "kinetic_energy": "Bi 48%, Sn 23%, O 23%"}, {"frequency_cm-1": 145, "symmetry": "A (∥ c)", "relative_intensity": 35, "raman_active": true, "kinetic_energy": "O 42%, Bi 31%, Sn 19%"}, {"frequency_cm-1": 229, "symmetry": "A (∥ c)", "relative_intensity": 21, "raman_active": true, "kinetic_energy": "O 68%"}, {"frequency_cm-1": 239, "symmetry": "E (⊥ c)", "relative_intensity": 71, "raman_active": true, "kinetic_energy": "O 77%"}, {"frequency_cm-1": 253, "symmetry": "E (⊥ c)", "relative_intensity": 15, "raman_active": true, "kinetic_energy": "Ca 51%, O 34%"}, {"frequency_cm-1": 258, "symmetry": "A (∥ c)", "relative_intensity": 10, "raman_active": true, "kinetic_energy": "Ca 65%"}, {"frequency_cm-1": 270, "symmetry": "A (∥ c)", "relative_intensity": 0, "raman_active": true, "kinetic_energy": "O 96%"}, {"frequency_cm-1": 287, "symmetry": "E (⊥ c)", "relative_intensity": 100, "raman_active": true, "kinetic_energy": "O 61%, Sn 20%, Ca 18%"}, {"frequency_cm-1": 317, "symmetry": "E (⊥ c)", "relative_intensity": 31, "raman_active": true, "kinetic_energy": "O 96%"}, {"frequency_cm-1": 319, "symmetry": "A (∥ c)", "relative_intensity": 87, "raman_active": true, "kinetic_energy": "O 74%, Sn 23%"}, {"frequency_cm-1": 371, "symmetry": "E (⊥ c)", "relative_intensity": 13, "raman_active": true, "kinetic_energy": "O 98%"}, {"frequency_cm-1": 458, "symmetry": "E (⊥ c)", "relative_intensity": 10, "raman_active": true, "kinetic_energy": "O 95%", "motion": "stretches Sn–O"}, {"frequency_cm-1": 474, "symmetry": "A (∥ c)", "relative_intensity": 9, "raman_active": true, "kinetic_energy": "O 97%"}, {"frequency_cm-1": 531, "symmetry": "E (⊥ c)", "relative_intensity": 47, "raman_active": true, "kinetic_energy": "O 93%", "motion": "stretches Sn–O"}, {"frequency_cm-1": 547, "symmetry": "A (∥ c)", "relative_intensity": 4, "raman_active": true, "kinetic_energy": "O 96%", "motion": "stretches Sn–O"}, {"frequency_cm-1": 621, "symmetry": "A (∥ c)", "relative_intensity": 0, "raman_active": true, "kinetic_energy": "O 100%", "motion": "stretches Sn–O"}]}, "ground_state": {"method": "r²SCAN", "program": "dft", "energy_above_hull_meV_per_atom": 39, "magnetic_order": "none"}, "notes_on_the_results": {"notes": ["The second strongest line, at 319 cm⁻¹, is 87% as strong as the strongest, so a small error could make them change places.", "The Born charges, as means over directions and each element's atoms, are 2.49 for Ca, 4.47 for Bi, 3.89 for Sn and −2.55 for O. A line's dipole needn't follow from the mean Born charges, since their principal values run from −3.74 to −1.53 for O.", "The remaining notes are on the crystal's structure and ground state.", "Without spin–orbit coupling, a wide gap in r²SCAN of an oxide of Bi is typically within about 10% of the measured edge of absorption."]}, "run_times": {"this_property": ["r²SCAN DFPT Γ-point phonons, permittivity and Born charges with their ground state (10 atoms, 4×4×4 k-mesh, further k-points of its own for the field's response): 18 s on 16 vCPUs (Intel Xeon)."]}}